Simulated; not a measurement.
{"formula": "Cu3Pt3Se8", "space_group": "R-3m", "property": "relaxed structure and formation energy", "method": {"name": "r²SCAN", "program": "dft", "known_error": "On compounds other than oxides and halides in our tests, it missed measured formation enthalpies by 0.06 eV per atom and volumes by 1.6% on average. Its competing phases and elements may have used any of our builds. Put on one zero, their energies agreed within 0.13 meV per atom in nine of ten, but about one magnetic run in fifty ended in another state."}, "notes": ["A learned potential took the relaxation's first steps, and DFT finished it. No distortion of lower symmetry was looked for, except any that an order of spins or orbitals brings, so the crystal may be unstable against one.", "The values with spin–orbit coupling rest on a further run, with no atom moved and the spins started along c. All the others leave it out.", "The hull is built from a list of measured and predicted phases of these elements, in the same method. Most of those were relaxed by a learned potential and then loosely by DFT, which in a few left the potential's cell as it was.", "In our tests the cohesive energies of 22 transition metals missed by 0.4 eV per atom on average, and a compound carries its elements' errors in proportion.", "The states at the Fermi level are averaged over about 0.1 eV.", "A label such as Cu1 counts that element's sites, in the structure's order.", "The formation energy is relative to fcc Cu, fcc Pt and trigonal Se.", "Our list of phases has no other structure of this formula, so none was compared."], "caution": "Some of these results are doubtful; see the notes after them.", "structure": {"cell": {"a": 7.455, "c": 18.395}, "sites": [["Cu", "3a", 0, 0, 0], ["Cu", "6c", 0, 0, 0.4255], ["Pt", "9d", 0.5, 0, 0.5], ["Se", "6c", 0, 0, 0.2378], ["Se", "18h", 0.1528, 0.8472, 0.0887]], "relaxed_in": "r²SCAN", "before_relaxation": {"source": "a calculated one from the Alexandria database", "space_group": "R-3m", "cell": {"a": 7.526, "c": 18.699}, "sites": [["Cu", "3a", 0, 0, 0], ["Cu", "6c", 0, 0, 0.4263], ["Pt", "9d", 0.5, 0, 0.5], ["Se", "6c", 0, 0, 0.2364], ["Se", "18h", 0.152, 0.848, 0.0892]]}}, "values": {"formation_energy_eV_per_atom": -0.334, "energy_above_hull_meV_per_atom": 29, "cohesive_energy_eV_per_atom": 3.83, "band_gap_eV": 0.0, "states_at_fermi_level_per_eV_per_atom": 0.28, "unenhanced_sommerfeld_coefficient_mJ_per_K2_per_mol_of_atoms": 0.66, "density_g_per_cm3": 7.92, "volume_Å3_per_atom": 21.08, "magnetic_order": "antiferromagnetic", "kind_of_order_is_decided_in_this_method": false, "net_moment_μB_per_formula_unit": 0.0, "formation_energy_with_spin_orbit_eV_per_atom": -0.329, "band_gap_with_spin_orbit_eV": 0.0, "states_at_fermi_level_with_spin_orbit_per_eV_per_atom": 0.29, "dimensions_of_bonding": 3, "is_polar": false, "nearest_neighbours_Å": {"Cu–Se": 2.33, "Pt–Se": 2.52}, "neighbours": {"Cu1": "6 Se at 2.56 Å [CuSe₆ octahedron, angles 84 to 96°]", "Cu2": "3 Se at 2.33 Å and 1 Cu at 2.74 Å [CuSe₃ trigonal plane]", "Pt": "6 Se at 2.52 Å [PtSe₆ octahedron, angles 84 to 96°]", "Se1": "3 Pt at 2.52 Å", "Se2": "2 Cu at 2.33 and 2.56 Å and 2 Pt at 2.52 Å"}, "shortest_distances_of_other_pairs_Å": {"Pt–Pt": 3.73, "Cu–Pt": 3.75}, "lowest_mixture_of_other_formulas": [{"formula": "PtSe2", "space_group": "P-3m1", "share_of_atoms": 0.643, "formation_energy_eV_per_atom": -0.458, "structure_is_from": "the Materials Project"}, {"formula": "Cu3Se2", "space_group": "P-42_1m", "share_of_atoms": 0.357, "formation_energy_eV_per_atom": -0.191, "structure_is_from": "the Materials Project"}], "energy_above_that_mixture_meV_per_atom": 29}, "notes_on_the_results": {"notes": ["Through its 6 Se, Cu1 shares edges with 6 Pt, and corners with 6 Cu (Cu–Se–Cu 142°). Through its 3 Se, Cu2 shares corners with 3 Cu (Cu–Se–Cu 142°) and 6 Pt. Through its 6 Se, Pt shares edges with 2 Cu and 4 Pt, and corners with 4 Cu.", "The relaxed crystal is itself among the listed phases, one from Alexandria.", "The magnetic order is undecided, since the lowest states are too close to rank with confidence. Only some starts reach its moments, and DFT often gives such a metal moments that the real one lacks, so this one's may not be real.", "It has no gap, as the valence and conduction bands overlap, by at least 0.65 eV.", "With spin–orbit coupling it has no gap, as the valence and conduction bands overlap by at least 0.62 eV. Without it there is none, as they overlap by at least 0.65 eV. The two overlaps come from different k-points, so a change in them needn't all be the coupling's."]}, "run_times": {"relaxation_and_ground_state": ["The learned potential PET-MAD, first guess at the structure, which DFT may not use (14 atoms): 22 s on 4 vCPUs (Intel Xeon).", "r²SCAN single point, 9 runs: from 16 s (14 atoms, 128 k-points, light settings) to 55 s (28 atoms, 64 k-points, spin-polarised, light settings) on 4 vCPUs, summing to 4.2 min.", "r²SCAN single point, 3 runs (28 atoms, spin-polarised): from 4 s (64 k-points, light settings) to 7 s (200 k-points) on one H100 GPU, summing to 15 s.", "r²SCAN relaxation (14 atoms, 5×5×5 k-mesh, 6 steps): 24 s on 4 vCPUs (Intel Xeon 6975P-C).", "r²SCAN single point with band energies (28 atoms, 200 k-points, bands at 140 k-points, spin-polarised): 9 s on one H100 GPU.", "r²SCAN single point with band energies, 2 runs (28 atoms, 200 k-points, spin-polarised): 2.2 min (bands at 17 k-points) and 2.3 min (bands at 22 k-points) on 16 vCPUs.", "r²SCAN single point with density of states (28 atoms, 32 k-points, 256-point k-mesh for the density of states, spin-polarised): 6 s on one H100 GPU.", "r²SCAN+SOC single point with density of states (28 atoms, 32 k-points, 256-point k-mesh for the density of states): 11 s on one H100 GPU.", "r²SCAN+SOC single point with band energies (28 atoms, 32 k-points, bands at 13 k-points): 7 s on one H100 GPU.", "Together these used 92 vCPU-minutes and 47 s of an H100."]}}